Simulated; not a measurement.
{"formula": "CrRuPt2", "space_group": "P4/mmm", "property": "orbital make-up of the electronic states", "method": {"name": "r²SCAN, with Löwdin's projections of the states", "program": "our DFT code", "known_error": "In our tests on 61 crystals, our DFT code and VASP agreed within 0.05 eV on a centre and 1 point on a share nine times in ten, but another choice of orbitals often changes a share by 10 to 60% of itself, and typically moves a centre by 0.1 eV, or by 0.3 for an early metal's d and 0.7 for a metal's p."}, "notes": ["Our DFT code projects the states on free atoms' orbitals, made orthogonal by Löwdin's method, and our own script averages over energy, so counts and shares are approximate.", "A shell's centre is the mean energy of the middle 80% of its filled states, over all its element's atoms, and its marks are the means around their 10% and 90% points. Its count includes its share of the bonds, so a formally empty shell has one too.", "Energies are from the Fermi level, and states are counted down to −12 eV, or −17 for Cr 3d. A shell may have gaps between its marks, so its centre is a mean and needn't be a level. Weight in a distant band can pull a mark far out, and the centre too.", "Densities of states are of both spins, and are converged to about 5%, except beside narrow peaks and in dips. Those at the Fermi level are averaged over about 0.1 eV, so beside a steep edge they take in its tail.", "The rest of the states lies in shells that aren't named, such as most elements' outer s, or in no orbital, as between the atoms. Most metals' empty p shells aren't projected on, so their neighbours' counts and shares take in part of that weight.", "These states are calculated without spin–orbit coupling, which would split Pt 5d.", "The remaining notes are on the crystal's structure and ground state.", "r²SCAN puts the magnetic metals Cr, Fe and Co too low in energy beside many of their compounds, so one that has been made can seem unstable, most of all where that element is among its competing phases.", "The magnetic orders were compared without spin–orbit coupling, which is strong on Ru, and can change which is lowest.", "r²SCAN can give a metal moments that are too large, or that the real one lacks, and can choose the wrong order."], "values": {"filled_shells": {"Cr 3d": {"electrons_per_atom": 4.9, "centre_eV": -2.33, "lower_mark_eV": -5.4, "upper_mark_eV": -0.5}, "Ru 4d": {"electrons_per_atom": 7.2, "centre_eV": -2.74, "lower_mark_eV": -5.9, "upper_mark_eV": -0.4}, "Pt 5d": {"electrons_per_atom": 8.8, "centre_eV": -4.19, "lower_mark_eV": -6.3, "upper_mark_eV": -1.5}}, "states_at_the_fermi_level_per_eV_per_atom": 1.02, "mean_states_per_eV_per_atom_in_ranges_from_the_fermi_level": {"−1.5 to 0 eV": 0.96, "−0.3 to 0 eV": 1.07, "0 to 0.3 eV": 1.13, "0 to 1.5 eV": 0.74}, "shares_at_the_fermi_level_percent": {"Ru 4d": 38, "Pt 5d": 33, "Cr 3d": 24, "the rest": 6}, "states_at_the_fermi_level_per_eV_per_atom_of_its_element": {"Cr 3d": 0.98, "Ru 4d": 1.54, "Pt 5d": 0.66}}, "structure": {"cell": {"a": 3.838, "c": 3.878}, "sites": [["Cr", "1a", 0, 0, 0], ["Ru", "1c", 0.5, 0.5, 0], ["Pt", "2e", 0, 0.5, 0.5]], "relaxed_in": "r²SCAN", "starting_structure": "a calculated one from the Alexandria database"}, "ground_state": {"method": "r²SCAN", "program": "our DFT code", "energy_above_hull_meV_per_atom": 126, "magnetic_order": "ferrimagnetic"}, "notes_on_the_results": {"notes": ["Within 1.5 eV of the Fermi level the density of states, per eV and atom and averaged over about 0.1 eV, is highest (1.35) at the lower end of that range. Within 1.5 eV of the Fermi level it is lowest (0.33) at +1.25 eV."]}, "run_times": {"this_property": ["Our DFT code, r²SCAN single point with density of states (4 atoms, 9×9×9 k-mesh, 17×17×17 k-mesh for the density of states, spin-polarised): 39 s on 4 vCPUs (AMD EPYC)."]}}